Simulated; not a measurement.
{"material": "amorphous Ti₀.₉Sc₀.₁O₁.₉₅ on monolayer WSe₂", "family": "amorphous insulators on monolayer channels", "design": {"channel": "WSe2", "host": "Ti", "guest": "Sc", "share": 0.1, "nitrogen": 0}, "what": "one cell of amorphous Ti₀.₉Sc₀.₁O₁.₉₅", "formula": "Sc4Ti32O70", "method": "Quenched from the melt with the learned potential PET-MAD, which also gave the vibrations, and relaxed with its cell in r²SCAN (our DFT code). The gap with vibrations is from one snapshot, so its difference from the gap at rest is noisy. A gap is at Γ. It passes over one filled level for every 20 anions, and up to as many empty ones that are spread over fewer than ten atoms. The number of empty levels that are passed over is 1 in r²SCAN, 0 in HSE06, and in dielectric-dependent PBE0 0 at rest and 2 in the snapshot. So those four gaps may not all end on the same level. With no empty level passed over in each, and the same filled ones, the gaps would be 3.25, 4.46, 4.94 and 4.58 eV. Our DFT code is version 0.2.0, and VASP is version 6.6.1, in our patched build r10. PET-MAD gives forces in two ways, as the gradient of its energy and by a quicker direct prediction, which needn't agree with it. This cell was quenched with the gradient, and the glasses in the method's own check against measurements with the direct forces. The optical permittivity is from r²SCAN in VASP.", "check_against_measurements": {"summary": "This method failed its check, against 20 barriers for holes by photoemission on MoS₂ and WS₂ of one or more layers. A change of insulator was 1.31 eV off (root mean square), where 0.5 was allowed and predicting no change gives 1.28. The values were 1.0 eV off, and the worst, one each of TiO₂ and ZnO, 2.5 eV. Three changes of channel on silica were 0.95 eV off, against 0.57. Six conduction edges by internal photoemission were from 0.4 eV too low to 1.4 eV too high. These figures are from before hydrogen was tethered to the anions in the melt. The channel's gap, which the barrier for electrons subtracts, is unchecked, as are the density, the permittivity and the bonds.", "properties": {}}, "caveats": ["By our own rule, a cell is partly crystallised if its cations' strongest Bragg peak is over half a perfect crystal's. Glassy ones have 0.15 to 0.4 of it, and some lie between.", "The hybrid's gaps of these glasses can miss those of real films by about 2 eV either way. Silica's is 9.9 eV against a measured 8.9 (Afanas'ev and Stesmans, 2000)."], "quench_ps": 13.8, "partly_crystallised": false, "density_g_cm3": 3.399, "optical_permittivity_zz": 4.551, "gap_ev": {"r2scan": 3.39, "hse06": 4.462, "dielectric_dependent_pbe0": 4.935, "dielectric_dependent_pbe0_with_vibrations": 4.883}, "cations": {"Sc": {"anions_around": 6.5, "median_bond_angstrom": 2.145}, "Ti": {"anions_around": 5.219, "median_bond_angstrom": 1.904}}, "largest_force_left_ev_angstrom": 0.053, "structure_from_learned_potential": {"lattice_angstrom": [[11.178, 0.0, 0.0], [0.0, 11.178, 0.0], [0.0, 0.0, 11.178]], "sites_fractional": [["O", 0.3811, 0.3222, 0.2405], ["O", 0.5507, 0.9894, 0.8121], ["O", 0.4262, 0.1276, 0.1097], ["O", 0.8601, 0.8179, 0.7605], ["O", 0.8997, 0.5581, 0.6465], ["O", 0.1456, 0.465, 0.5845], ["Ti", 0.6798, 0.564, 0.954], ["Ti", 0.0689, 0.6232, 0.2423], ["Ti", 0.6495, 0.8307, 0.5123], ["Ti", 0.0498, 0.5351, 0.6947], ["Ti", 0.4543, 0.0534, 0.9615], ["Ti", 0.1465, 0.0962, 0.6538], ["Ti", 0.6171, 0.0928, 0.4351], ["O", 0.991, 0.9787, 0.914], ["O", 0.5224, 0.9289, 0.0526], ["O", 0.4788, 0.437, 0.5273], ["Ti", 0.3267, 0.4538, 0.6046], ["O", 0.0276, 0.4969, 0.3421], ["O", 0.6419, 0.5805, 0.6202], ["Ti", 0.695, 0.2613, 0.2132], ["O", 0.6183, 0.7841, 0.1851], ["O", 0.5684, 0.7072, 0.4368], ["Ti", 0.4688, 0.367, 0.8562], ["Sc", 0.853, 0.0819, 0.9969], ["O", 0.9378, 0.3338, 0.4629], ["O", 0.3923, 0.3853, 0.0043], ["O", 0.0291, 0.9815, 0.667], ["O", 0.1645, 0.8496, 0.8651], ["O", 0.7612, 0.4309, 0.9286], ["Ti", 0.01, 0.8702, 0.7799], ["Ti", 0.4296, 0.9702, 0.6661], ["Ti", 0.7874, 0.2991, 0.8305], ["O", 0.7945, 0.7517, 0.5253], ["Ti", 0.7808, 0.6693, 0.6638], ["O", 0.5775, 0.0243, 0.2806], ["O", 0.7979, 0.8935, 0.2345], ["O", 0.3459, 0.6037, 0.6623], ["O", 0.5197, 0.4802, 0.3196], ["Ti", 0.7959, 0.2766, 0.5331], ["O", 0.6025, 0.3519, 0.1239], ["O", 0.2812, 0.6172, 0.8967], ["O", 0.733, 0.4147, 0.4755], ["O", 0.0555, 0.4303, 0.8196], ["Ti", 0.077, 0.2894, 0.9017], ["O", 0.1215, 0.2032, 0.5346], ["O", 0.3048, 0.0205, 0.924], ["O", 0.0962, 0.6967, 0.7186], ["Sc", 0.5145, 0.66, 0.7397], ["O", 0.537, 0.5161, 0.8543], ["O", 0.2832, 0.3618, 0.4516], ["Sc", 0.6888, 0.8521, 0.8486], ["O", 0.3593, 0.9147, 0.301], ["O", 0.3437, 0.7635, 0.0968], ["Ti", 0.1487, 0.9905, 0.9795], ["O", 0.55, 0.7471, 0.912], ["O", 0.1451, 0.9271, 0.1303], ["O", 0.0998, 0.5946, 0.0849], ["O", 0.8252, 0.3644, 0.2351], ["O", 0.7103, 0.1223, 0.1182], ["O", 0.749, 0.5856, 0.3352], ["Ti", 0.5924, 0.1542, 0.749], ["O", 0.3167, 0.5316, 0.1627], ["O", 0.7741, 0.6364, 0.0776], ["O", 0.0926, 0.2631, 0.2914], ["O", 0.2507, 0.1157, 0.2446], ["O", 0.7902, 0.1597, 0.3809], ["Ti", 0.4407, 0.3285, 0.3921], ["Ti", 0.234, 0.5228, 0.0284], ["Ti", 0.1119, 0.3326, 0.439], ["Ti", 0.4713, 0.4564, 0.1586], ["O", 0.6009, 0.2567, 0.35], ["O", 0.4342, 0.1508, 0.4168], ["Ti", 0.4062, 0.0682, 0.2753], ["Ti", 0.2517, 0.7278, 0.7857], ["O", 0.0209, 0.0196, 0.3622], ["Ti", 0.8634, 0.4535, 0.3581], ["O", 0.183, 0.7217, 0.3034], ["Ti", 0.0825, 0.1095, 0.234], ["O", 0.6237, 0.3179, 0.7702], ["O", 0.9375, 0.7093, 0.2451], ["O", 0.629, 0.8011, 0.6768], ["Ti", 0.5024, 0.7518, 0.0675], ["O", 0.7434, 0.1381, 0.8486], ["O", 0.1683, 0.3662, 0.0194], ["Ti", 0.6641, 0.9535, 0.1437], ["O", 0.6725, 0.1649, 0.5849], ["O", 0.453, 0.133, 0.6711], ["O", 0.353, 0.3705, 0.7421], ["O", 0.9269, 0.0886, 0.1741], ["O", 0.543, 0.5853, 0.0798], ["O", 0.753, 0.9284, 0.998], ["O", 0.4938, 0.199, 0.8941], ["Ti", 0.6082, 0.5498, 0.4512], ["O", 0.1408, 0.1801, 0.796], ["O", 0.8543, 0.3008, 0.683], ["O", 0.526, 0.9581, 0.531], ["Ti", 0.2553, 0.8318, 0.2129], ["Ti", 0.8647, 0.0178, 0.327], ["Sc", 0.2849, 0.2469, 0.1085], ["O", 0.9232, 0.2477, 0.935], ["O", 0.3862, 0.8126, 0.739], ["O", 0.1296, 0.145, 0.0452], ["O", 0.2725, 0.9989, 0.6299], ["O", 0.7317, 0.6569, 0.8312], ["O", 0.7338, 0.9624, 0.4459], ["Ti", 0.7745, 0.7077, 0.2171]]}, "structure_after_r2scan": {"lattice_angstrom": [[11.26, 0.085, -0.011], [0.085, 11.213, 0.021], [-0.011, 0.021, 10.956]], "sites_fractional": [["O", 0.3812, 0.3222, 0.2395], ["O", 0.5521, 0.9891, 0.8107], ["O", 0.4243, 0.1255, 0.1116], ["O", 0.8591, 0.8175, 0.7569], ["O", 0.9011, 0.558, 0.638], ["O", 0.1445, 0.467, 0.583], ["Ti", 0.6788, 0.5657, 0.9549], ["Ti", 0.0723, 0.6224, 0.245], ["Ti", 0.6459, 0.8302, 0.5072], ["Ti", 0.0485, 0.5367, 0.6943], ["Ti", 0.454, 0.053, 0.9612], ["Ti", 0.1436, 0.0946, 0.6526], ["Ti", 0.6192, 0.0929, 0.4378], ["O", 0.9912, 0.9779, 0.913], ["O", 0.5239, 0.9282, 0.0529], ["O", 0.4771, 0.4377, 0.5299], ["Ti", 0.3254, 0.4561, 0.6032], ["O", 0.0319, 0.4926, 0.3415], ["O", 0.6443, 0.5787, 0.6203], ["Ti", 0.6954, 0.264, 0.2107], ["O", 0.6195, 0.7857, 0.191], ["O", 0.5628, 0.7057, 0.4367], ["Ti", 0.4696, 0.3686, 0.8557], ["Sc", 0.8533, 0.0798, 0.9962], ["O", 0.9386, 0.3354, 0.4634], ["O", 0.3899, 0.387, 0.0041], ["O", 0.0289, 0.9789, 0.6622], ["O", 0.1654, 0.8528, 0.8599], ["O", 0.7601, 0.4318, 0.9299], ["Ti", 0.009, 0.8691, 0.7779], ["Ti", 0.4289, 0.9738, 0.6665], ["Ti", 0.7851, 0.2993, 0.8323], ["O", 0.7904, 0.7493, 0.5163], ["Ti", 0.782, 0.6695, 0.6604], ["O", 0.5761, 0.0235, 0.281], ["O", 0.8, 0.892, 0.236], ["O", 0.3437, 0.6067, 0.6604], ["O", 0.5208, 0.4758, 0.319], ["Ti", 0.7976, 0.2766, 0.5306], ["O", 0.6013, 0.3513, 0.1172], ["O", 0.2798, 0.6201, 0.8962], ["O", 0.7331, 0.4135, 0.4725], ["O", 0.0528, 0.4298, 0.8206], ["Ti", 0.0732, 0.2879, 0.9046], ["O", 0.1212, 0.2047, 0.5338], ["O", 0.3058, 0.0215, 0.9215], ["O", 0.0947, 0.6963, 0.7181], ["Sc", 0.5136, 0.6608, 0.7373], ["O", 0.5364, 0.5175, 0.8533], ["O", 0.2834, 0.3623, 0.4514], ["Sc", 0.6906, 0.8501, 0.8473], ["O", 0.3601, 0.9127, 0.3089], ["O", 0.3472, 0.7653, 0.0996], ["Ti", 0.15, 0.9909, 0.9763], ["O", 0.5538, 0.745, 0.912], ["O", 0.149, 0.927, 0.13], ["O", 0.0992, 0.595, 0.0841], ["O", 0.8258, 0.3652, 0.2336], ["O", 0.7125, 0.1211, 0.1219], ["O", 0.7463, 0.5843, 0.3346], ["Ti", 0.5928, 0.1551, 0.7497], ["O", 0.316, 0.5344, 0.1625], ["O", 0.7734, 0.6401, 0.0776], ["O", 0.0933, 0.2643, 0.288], ["O", 0.2509, 0.1139, 0.248], ["O", 0.7926, 0.1596, 0.3834], ["Ti", 0.4424, 0.328, 0.3937], ["Ti", 0.2328, 0.5213, 0.0265], ["Ti", 0.1126, 0.3362, 0.438], ["Ti", 0.4687, 0.4556, 0.1565], ["O", 0.6017, 0.2549, 0.3483], ["O", 0.4358, 0.1524, 0.4201], ["Ti", 0.4059, 0.0656, 0.2801], ["Ti", 0.2525, 0.7286, 0.7802], ["O", 0.0219, 0.0206, 0.3669], ["Ti", 0.8654, 0.4555, 0.3564], ["O", 0.1843, 0.7206, 0.3075], ["Ti", 0.0839, 0.1104, 0.2355], ["O", 0.6219, 0.3189, 0.7706], ["O", 0.9382, 0.7039, 0.251], ["O", 0.6298, 0.7989, 0.674], ["Ti", 0.5049, 0.7522, 0.0708], ["O", 0.7415, 0.1387, 0.8502], ["O", 0.1683, 0.365, 0.0202], ["Ti", 0.6645, 0.9527, 0.1457], ["O", 0.671, 0.168, 0.5861], ["O", 0.4515, 0.1344, 0.6724], ["O", 0.3504, 0.3724, 0.7432], ["O", 0.9295, 0.0852, 0.1742], ["O", 0.543, 0.5859, 0.083], ["O", 0.7537, 0.9289, 0.9976], ["O", 0.4933, 0.1998, 0.8958], ["Ti", 0.6082, 0.5491, 0.4507], ["O", 0.1356, 0.1756, 0.7982], ["O", 0.8544, 0.2992, 0.6846], ["O", 0.5264, 0.9601, 0.5302], ["Ti", 0.2576, 0.8311, 0.2181], ["Ti", 0.8675, 0.0184, 0.327], ["Sc", 0.2833, 0.2448, 0.1096], ["O", 0.9205, 0.247, 0.938], ["O", 0.3874, 0.813, 0.7383], ["O", 0.1282, 0.145, 0.0463], ["O", 0.2718, 0.0011, 0.6285], ["O", 0.7346, 0.6557, 0.8302], ["O", 0.7332, 0.9636, 0.4478], ["Ti", 0.7761, 0.7093, 0.2203]]}, "run_times": ["r²SCAN and HSE06 on the channel in our DFT code, 2 runs (3 to 12 atoms): 24 to 45 s each on 16 vCPUs (AMD EPYC, Intel Xeon).", "melt and quench of the film with PET-MAD, 16 runs (136 atoms): 1,655 to 2,268 s each on 4 vCPUs (AMD EPYC).", "relaxation of the sheet on the film with PET-MAD and D3, 16 runs (172 atoms): 374 to 688 s each on 4 vCPUs (AMD EPYC, Intel Xeon).", "r²SCAN+rVV10 relaxation of the stack in our DFT code, 16 runs (172 atoms): 77 to 213 s each on 16 vCPUs (AMD EPYC, Intel Xeon).", "melt, quench and vibrations of the glass with PET-MAD, on its energy's gradient, 6 runs (106 atoms): 3,785 to 3,989 s each on 4 vCPUs (AMD EPYC).", "r²SCAN relaxation of the glass in our DFT code, 6 runs (106 atoms): 157 to 917 s each on 16 vCPUs (AMD EPYC, Intel Xeon).", "levels of the glass in our DFT code, once with HSE06 and twice with dielectric-dependent PBE0, 6 runs (106 atoms): 268 to 999 s each on 16 vCPUs (AMD EPYC, Intel Xeon)."]}